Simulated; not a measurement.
{"formula": "(NH4)2MoF6", "space_group": "P-3m1", "property": "relaxed structure and formation energy", "method": {"name": "r²SCAN+U+rVV10 (U = 2.7 eV on Mo)", "program": "dft", "known_error": "On molecular and organic crystals with hydrogen in our tests, none with a Hubbard U, it put 14 formation energies 0.1 eV per atom below their measured enthalpies, and made volumes 5% too small, on average. Its competing phases and elements may have used any of our builds. Put on one zero, their energies agreed within 0.13 meV per atom in nine of ten, but about one magnetic run in fifty ended in another state."}, "notes": ["A learned potential took the relaxation's first steps, and DFT finished it. No distortion of lower symmetry was looked for, except any that an order of spins or orbitals brings, so the crystal may be unstable against one.", "The hull is built from a list of measured and predicted phases of these elements, in the same method. Most of those were relaxed by a learned potential and then loosely by DFT, which in a few left the potential's cell as it was.", "The energies of the metals with a U, and of O₂, F₂ and Cl₂, each have a shift that is fitted to measured formation enthalpies.", "In our tests on fluorides of Cr and Co, the method favoured the metal's higher valence by about 0.2 eV per metal atom, which bears on the energy above the hull.", "The formation energy leaves out zero-point energy, which matters with so much hydrogen, and in our tests those of compounds rich in N–H bonds lay 0.06 to 0.19 eV per atom below their measured enthalpies.", "A label such as H1 counts that element's sites, in the structure's order.", "The formation energy is relative to N₂ molecules, H₂ molecules, Mo's fitted energy and F₂'s fitted energy.", "Our list of phases has no other structure of this formula, so none was compared.", "r²SCAN+U+rVV10 can choose the wrong magnetic order, or give one to a crystal that really has none."], "caution": "Some of these results are doubtful; see the notes after them.", "structure": {"cell": {"a": 5.925, "c": 4.688}, "sites": [["N", "2d", "1/3", "2/3", 0.2958], ["H", "2d", "1/3", "2/3", 0.0777], ["H", "6i", 0.24, 0.76, 0.3726], ["Mo", "1a", 0, 0, 0], ["F", "6i", 0.1568, 0.8432, 0.7597]], "relaxed_in": "r²SCAN+U+rVV10 (U = 2.7 eV on Mo)", "before_relaxation": {"source": "a calculated one from the Open Quantum Materials Database", "space_group": "P-3m1", "cell": {"a": 5.746, "c": 4.545}, "sites": [["N", "2d", "1/3", "2/3", 0.2983], ["H", "2d", "1/3", "2/3", 0.0722], ["H", "6i", 0.2373, 0.7627, 0.3821], ["Mo", "1a", 0, 0, 0], ["F", "6i", 0.1644, 0.8356, 0.7597]]}}, "values": {"formation_energy_eV_per_atom": -1.525, "energy_above_hull_meV_per_atom": 0, "band_gap_eV": 1.8, "gap_is_direct": false, "least_direct_gap_eV": 1.88, "density_g_per_cm3": 2.87, "volume_Å3_per_atom": 8.38, "magnetic_order": "ferromagnetic", "kind_of_order_is_decided_in_this_method": false, "net_moment_μB_per_formula_unit": 2.0, "dimensions_of_bonding": 0, "is_polar": false, "nearest_neighbours_Å": {"N–H": 1.02, "Mo–F": 1.96}, "neighbours": {"N": "4 H at 1.02 Å", "H1": "1 N at 1.02 Å, facing 3 F at 2.35 Å (N–H···F 129°)", "H2": "1 N at 1.02 Å, facing 1 F at 2.00 Å (N–H···F 136°)", "Mo": "6 F at 1.96 Å [MoF₆ octahedron]", "F": "1 Mo at 1.96 Å"}, "lowest_mixture_of_other_formulas": [{"formula": "NH4HF2", "space_group": "Pmna", "share_of_atoms": 0.627, "formation_energy_eV_per_atom": -1.176, "structure_is_from": "the Materials Project"}, {"formula": "MoF3", "space_group": "R-3c", "share_of_atoms": 0.235, "formation_energy_eV_per_atom": -2.793, "structure_is_from": "the Materials Project"}, {"formula": "NH4F", "space_group": "P-43m", "share_of_atoms": 0.118, "formation_energy_eV_per_atom": -0.957, "structure_is_from": "our own calculations"}, {"formula": "N2", "share_of_atoms": 0.02}], "energy_above_that_mixture_meV_per_atom": -17}, "notes_on_the_results": {"notes": ["Another state ties with parallel spins, which are shown by convention.", "The lowest orders that were compared lie within 1 meV per magnetic atom of each other, so in this method the crystal would order only below about 10 K, if at all, unless other pairs of spins couple more strongly.", "The strongest bonds, judged by their lengths, form separate MoF₆ and NH₄ groups, and the shortest contact between those is H–F at 2.00 Å. Between atoms other than H it is N–F at 2.83 Å.", "The NH₄F in the mixture lies 11 meV per atom below a measured form, which is in space group P6_3mc (COD 2107259).", "The relaxed crystal is itself among the listed phases, one from OQMD.", "The magnetic order is undecided, since the lowest states are too close to rank with confidence.", "The gap depends on the order: in r²SCAN+U+rVV10 and on the same k-points, another state, with opposed spins and no net moment, has a gap that is 0.07 eV wider.", "Occupations of the d shells' natural orbitals, out of 1 for each spin, with U = 2.7 eV on Mo: Mo, majority 0.98 × 2, 0.29 × 2, 0.22 and minority 0.27 × 2, 0.18, 0.15 × 2.", "The electrons with a U may settle in several states, and this is the lowest that a search found in this cell.", "The band gap is indirect, from M to Γ. Both edges of the gap belong to the majority spin. The least direct gap within one spin lies at M.", "The gap in r²SCAN+U+rVV10 may be too narrow, but a U on Mo or W can also open a gap in a crystal that is really a metal."]}, "run_times": {"relaxation_and_ground_state": ["The learned potential PET-MAD, first guess at the structure, which DFT may not use (17 atoms): 7 s on 4 vCPUs (AMD EPYC).", "r²SCAN+U+rVV10 single point, 6 runs (17 atoms, spin-polarised): from 8 s (80 k-points) to 15 s (48 k-points, light settings) on 4 vCPUs (Intel Xeon), summing to 70 s.", "r²SCAN+U+rVV10 single point, 3 runs (34 atoms, spin-polarised, light settings): from 5 s (36 k-points) to 13 s (40 k-points) on 16 vCPUs (Intel Xeon), summing to 26 s.", "r²SCAN+U+rVV10 search for the lowest filling of the orbitals, 2 runs (17 atoms, spin-polarised, light settings): 18 s (3×3×3 k-mesh) and 49 s (18 k-points) on 4 vCPUs (Intel Xeon).", "r²SCAN+U+rVV10 relaxation, 3 runs (spin-polarised): from 16 s (17 atoms, 384 k-points, 2 steps) to 36 s (34 atoms, 192 k-points, 2 steps) on 16 vCPUs (Intel Xeon), summing to 69 s.", "r²SCAN+U+rVV10 single point (17 atoms, 80 k-points, light settings): 12 s on 4 vCPUs (Intel Xeon).", "r²SCAN+U+rVV10 single point with band energies, 2 runs (17 atoms, 384 k-points, spin-polarised): 10 s (bands at 9 k-points) and 14 s (bands at 68 k-points) on 16 vCPUs (Intel Xeon).", "Together these used 42 vCPU-minutes."]}}